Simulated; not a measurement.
{"formula": "ScTiGe", "space_group": "I4/mmm", "property": "magnetic ground state among collinear orders", "method": {"name": "r²SCAN", "program": "dft", "known_error": "On metals with no moment on V to Ni or in an f shell in our tests, it told rightly whether a magnet has a net moment or is an antiferromagnet in 4 of 7, gave moments to 7 of 18 that have no magnetic order, and made weak magnets' moments several times too large. Its competing phases and elements may have used any of our builds. Put on one zero, their energies agreed within 0.13 meV per atom in nine of ten, but about one magnetic run in fifty ended in another state."}, "notes": ["The moments are spins alone, and a site's is that within a sphere whose radius is about 0.4 of its atom's shortest bond.", "The polarisation is averaged over about 0.1 eV.", "r²SCAN can give a metal moments that are too large, or that the real one lacks, and can choose the wrong order."], "caution": "Some of these results are doubtful; see the notes after them.", "structure": {"cell": {"a": 3.91, "c": 14.681}, "sites": [["Sc", "4e", 0, 0, 0.175], ["Ti", "4c", 0, 0.5, 0], ["Ge", "4e", 0, 0, 0.3689]], "relaxed_in": "r²SCAN", "starting_structure": "a calculated one from the Alexandria database"}, "values": {"magnetic_order": "ferromagnetic", "kind_of_order_is_decided_in_this_method": true, "net_moment_μB_per_formula_unit": 1.62, "magnetisation_T": 0.34, "site_moments_μB": {"Sc": 0.26, "Ti": 0.91, "Ge": -0.06}, "spin_polarisation_at_fermi_level_percent": 42, "list_of_orders": [{"order": "parallel spins", "energy_meV_per_magnetic_atom": 0}, {"order": "spins opposed in none of the Ti–Ti pairs at 2.76 Å and half at 7.34 Å", "energy_meV_per_magnetic_atom": 16.5}, {"order": "spins opposed in none of the Ti–Ti pairs at 2.76 Å and all at 7.34 Å", "energy_meV_per_magnetic_atom": 33}, {"order": "spins opposed in half of the Ti–Ti pairs at 2.76 Å and half at 7.34 Å (0.7 μB on Ti)", "energy_meV_per_magnetic_atom": 60}]}, "ground_state": {"method": "r²SCAN", "program": "dft", "energy_above_hull_meV_per_atom": 17}, "notes_on_the_results": {"notes": ["By their coarse meshes of k-points, the list's energies can be several meV off.", "The crystal lies 17 meV per atom above another structure of this formula, one built by analogy with a form of LuTiGe, in space group P4/nmm.", "This is the lowest state found from ten collinear starts. The list's distances and energies, per Ti, are from rougher runs with fewer k-points, on the structure relaxed from parallel spins. With the two compared states relaxed and with the full k-points, the best other state of short period (spins opposed in none of the pairs at 2.76 Å and all at 7.34 Å) lies 34 meV per Ti higher. An order that turns over less often, as with two layers up and two down, or unevenly, as with one spin in four, lies closer to parallel spins, at +17.0 meV per Ti with the full k-points, but isn't counted as the best other state. The list leaves out further states, from +60 up."]}}